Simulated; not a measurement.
{"step": "SiH3CH3* → CH3* + SiH3*", "covered_by": "CH3*, 12 in the cell, or 7.8 a nm²", "face": "NbSi₂(10-12)", "about": "Part of a network of reactions for the thermal atomic layer deposition of NbSi2 on itself. The slab was cut from the crystal at rev-vdW-DF2's lattice (a = 4.810, c = 6.607 Å), and is 7.6 Å thick, with its lowest 52% of atoms held and Si outermost. In rev-vdW-DF2 it had the lowest surface energy, by only 1 to 3%, of 24 endings of 6 low-index faces that aren't polar, each in its smallest cell, at chemical potentials midway between those of the film's equilibria with its two neighbouring solids. In rev-vdW-DF2's tests of this slab with Cl, CO and an adatom, a finer k-mesh than the energies' moved an energy of adsorption by up to 0.006 eV (0.5%), a wider cell (where the site was the same) by 0.01 eV (1.0%), and more held layers by 0.03 eV (2.5%), where the percentages are of those energies' mean size.", "method": "Plane-wave PAW DFT in our DFT code. rev-vdW-DF2 made the structures and vibrations, from starts that learned potentials proposed, and r²SCAN+rVV10, optB88-vdW and RPBE are single points on those structures. optB88-vdW is close kin to rev-vdW-DF2, so their agreement shows little. RPBE has no dispersion, so it binds large fragments too weakly, to the slab and to each other. A star marks what is adsorbed. Energies are electronic, with no zero-point energy unless they say so. PET-MAD ran with D3 dispersion. The slab is Nb27Si60, with its lowest 45 atoms held, in a cell of 1.53 nm² by 25 Å, with a dipole correction. Its k-mesh is 2×2 shifted for structures and 3×3 shifted for energies, which are extrapolated from a Gaussian smearing of 0.2 eV. Each energy had a search for lower electronic states. rev-vdW-DF2's also tested for a magnet, and the other methods have spin only where it found one. In a bond or a structure the slab's atoms are marked (s) and the layer's (l), and z is from the slab's highest atom under the layer alone. Atoms count as bonded within 1.22 times the sum of their covalent radii plus 0.1 Å, and hollows of different stacking aren't told apart. Wavenumbers are with the slab held still, so by the reduced mass the stretch of a bond to one of its atoms is too low, by up to about half where that atom is much the lighter. The layer is held still too, so the stretch of a heavy atom's bond to one of its light atoms can be several times too low. The layer's copies are spectators, and whatever the equation names is added to them. Every structure has that same count, which stay whole on the slab but are arranged anew, and its energy is taken against the layer alone, as its own search arranged it, which needn't be the lowest way. What is added can squeeze the spectators into the rest of a small cell, which can cost more than on a wide face at this coverage. Only a metal atom that is added, bare or in a complex, may bond to spectators, and not if one of its ligands is their like. Any other bond to one counts as another species, and so as another step. Whether such a layer would form, or last at a process's temperature, isn't tested here. Each reactant and product is at its lowest found, in a cell of its own with the whole layer. But SiH3CH3* was sought by landing the free molecule, so a lower form may lie behind a barrier. A path may pass through such a form, and the values still count from the given one.", "the_layer_alone_in_rev-vdW-DF2": {"copies_by_their_bonds": {"C to 1 Si": 6, "C to 1 Nb and 1 Si; H to 1 Nb": 5, "C to 1 Nb": 1}, "it_rebuilds_the_face": "It moves atoms of the slab by up to about 1.5 Å."}, "search": "The learned potential PET-MAD began 18 scans and 40 guesses with the bonds half made, tried tops in 112 further arrangements of the spectators, and refined the lowest. A further search put DFT's top on the clean face among the spectators. Another search began from a low pose of SiH3CH3* that DFT had relaxed. DFT tried only the lowest few paths, and a lower one may exist. Moves between sites, of the spectators too, are taken to be faster than the step.", "known_errors": ["Against 15 barriers of small molecules on Ru, Rh, Ir and NiAl, derived from measurements (three are those of functionals that match molecular beams, one of them RPBE), the mean absolute error was 0.41 eV (46% of the mean size) in rev-vdW-DF2, 0.50 (55%) in r²SCAN+rVV10, 0.35 (39%) in optB88-vdW and 0.16 (18%) in RPBE. On average rev-vdW-DF2 put the 7 from the gas 0.56 eV (77%) too low, the 5 splittings on the surface 0.29 eV (31%) too low and the 3 recombinations 0.28 eV (22%) too high. In rev-vdW-DF2, 29 differences between them of over 0.2 eV (0.87 on average) were 58% off, and 86% had the right sign. So rev-vdW-DF2 missed our pass mark (0.2 eV and 25%, with differences under 50% off and 85% right in sign). RPBE met it. Trends between faces are barely tested. No measured case had a halogen, a precursor or a large ligand, or was on Mo or a silicide.", "That check is of clean faces. Among spectators only two values were checked, water's binding among O on Ru and CO's barrier to burning among O on Rh (with 0.44 of a layer, against the measured 0.5), and the mean absolute error was 0.18 eV (20% of the mean size) in rev-vdW-DF2, 0.33 (37%) in r²SCAN+rVV10, 0.18 (21%) in optB88-vdW and 0.27 (30%) in RPBE. These are too few for a pass.", "A lower arrangement may exist. A fragment that is no step's reactant has seldom had such a start.", "Of 161 random states and tops on covered faces, a search twice as long from another seed found one lower by over 0.1 eV for 29 (18%), by 1.12 eV at most, and only a higher one for 25. It found one for 1 of the 2 that had none.", "In 14 random cases with no spin in the narrower cells, VASP's r²SCAN+rVV10 gave the saddles' heights over their two ends within 0.008 eV of this program's on average (1.0% of their mean size), and 0.04 eV at worst."], "outcome": "On the lowest proposed path DFT couldn't converge this step's saddle, so the barrier is only an estimate, which may be too high or too low. The top is no stationary point: DFT relaxed it with its reacting coordinates held where PET-MAD's path was highest, and with springs on any other bond within the adsorbate that was about to part. ", "top_above_the_reactants_eV": {"clean": {"rev-vdW-DF2": 1.22, "r²SCAN+rVV10": 1.28, "optB88-vdW": 1.29, "RPBE": 1.31}}, "top_above_the_free_molecule_eV": {"clean": {"rev-vdW-DF2": 0.37, "r²SCAN+rVV10": 0.37, "optB88-vdW": 0.59, "RPBE": 1.21}}, "top_above_the_products_eV": {"clean": {"rev-vdW-DF2": 1.62, "r²SCAN+rVV10": 1.78, "optB88-vdW": 1.75, "RPBE": 1.6}}, "reaction_energy_eV": {"covered": {"rev-vdW-DF2": 0.41, "r²SCAN+rVV10": 0.51, "optB88-vdW": 0.66, "RPBE": 1.2, "range": "0.79 eV, 114% of their mean size (0.25 eV without RPBE)", "signs": "agree"}, "clean": {"rev-vdW-DF2": -0.4, "r²SCAN+rVV10": -0.5, "optB88-vdW": -0.46, "RPBE": -0.29}}, "in_rev-vdW-DF2": {"apart": {"SiH3CH3*": "it lies clear of the slab", "CH3*": "C to 1 Nb and 1 Si; H to 1 Nb", "SiH3*": "Si to 2 Nb and 1 Si; H to 1 Nb"}, "at_the_top": {"bonds_to_the_slab_Å": {"C1–Si(s)": [2.16], "Si5–Nb(s)": [2.56, 2.57], "Si5–Si(s)": [2.64, 2.73], "H7–Nb(s)": [1.86], "H8–Nb(s)": [1.86]}, "own_bonds_Å": {"C1–H2": 1.1, "C1–H3": 1.1, "C1–H4": 1.1, "C1–Si5": 2.23, "Si5–H6": 1.5, "Si5–H7": 1.77, "Si5–H8": 1.76}, "bader_charge_e": -0.84, "bader_charges_e": {"C1": -0.69, "H2": 0.01, "H3": 0.06, "H4": 0.03, "Si5": 1.36, "H6": -0.64, "H7": -0.47, "H8": -0.5}, "work_function_eV": {"the_layer_alone": 3.68, "with_it": 3.56}, "wavenumbers_cm-1": "275i 131 194 210 273 314 374 421 558 574 668 680 827 924 994 1192 1358 1409 1567 1593 2087 2918 2982 3023", "to_the_nearest_spectators_Å": ["H3–H(l) 1.96", "H4–H(l) 2.01", "H3–H(l) 2.07"]}}, "notes": ["SiH3CH3* is bound differently on the clean face (Si to 2 Nb and 1 Si; H to 1 Nb (×2)), so the two faces' values are of unlike states.", "In RPBE the reactant lies above the free molecule at this structure, so barriers and rates from that state mean little there."], "notes_on_the_results": {"doubts": ["CH3*, with the layer, moves an atom of the slab by about 2.04 Å, so it doesn't simply lie on the face as that was cut.", "SiH3*, with the layer, moves an atom of the slab by about 1.54 Å, so it doesn't simply lie on the face as that was cut.", "The top, with the layer, moves an atom of the slab by about 1.52 Å, so it doesn't simply lie on the face as that was cut.", "Another path has a saddle in rev-vdW-DF2, at +0.85 eV from this top."]}, "run_times": ["a search for a fragment's layers with the learned potential PET-MAD (167 atoms): 6,294 s on 16 vCPUs (AMD EPYC).", "anneals by molecular dynamics, and relaxations with a learned potential, and not DFT (135 atoms): 96 s on one shared H100.", "relaxations with a learned potential, and not DFT (135 atoms): 2 s on one shared H100.", "rev-vdW-DF2 relaxation of a slab in our DFT code, 5 runs (135 atoms): 147 to 368 s each on 16 vCPUs (AMD EPYC).", "rev-vdW-DF2 single point on a slab in our DFT code, with a search for lower electronic states, 3 runs (135 to 143 atoms): 59 to 356 s each on 16 vCPUs (AMD EPYC, Intel Xeon).", "a search for a fragment's poses with the learned potential PET-MAD (95 atoms): 298 s on 16 vCPUs (Intel Xeon).", "a search for a step's saddles with the learned potential PET-MAD, 4 runs (95 to 143 atoms): 929 to 3,989 s each on 16 vCPUs (Intel Xeon).", "a search for a fragment's poses among spectators with the learned potential PET-MAD (143 atoms): 2,988 s on 16 vCPUs (Intel Xeon).", "rev-vdW-DF2 search for a saddle and its ends in our DFT code, with the learned potential PET-MAD choosing the steps, 2 runs (143 atoms): 1,738 to 2,900 s each on 16 vCPUs (AMD EPYC, Intel Xeon).", "r²SCAN+rVV10 single point on a slab in our DFT code, with a search for lower electronic states, 2 runs (135 to 143 atoms): 246 to 258 s each on 16 vCPUs (AMD EPYC).", "optB88-vdW single point on a slab in our DFT code, with a search for lower electronic states, 2 runs (135 to 143 atoms): 78 to 141 s each on 16 vCPUs (AMD EPYC, Intel Xeon).", "RPBE single point on a slab in our DFT code, with a search for lower electronic states, 2 runs (135 to 143 atoms): 64 to 111 s each on 16 vCPUs (AMD EPYC, Intel Xeon).", "rev-vdW-DF2 force constants of an adsorbate by finite differences in our DFT code, 2 runs (143 atoms): 659 to 804 s each on 16 vCPUs (Intel Xeon)."]}